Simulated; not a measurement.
{"formula": "CuMnInTe3", "space_group": "Cm", "property": "dielectric response", "method": {"name": "r²SCAN+rVV10 finite displacements for the vibrations and the Born charges, by forces and Berry phases, and PBEsol+U (U = 3.9 eV on Mn) perturbation theory for the electronic permittivity, at 0 K, in its magnetic order and averaged over that order's domains", "program": "dft", "known_error": "In our tests on magnetic insulators, nearly all with a U, PBEsol's electronic permittivity on its own structures was typically 17% above the measured one (17 crystals, whose mean errors ran from 5 to 40%), and in CrN, where it stood in as it does here, both permittivities were about 35% above those of one measured film."}, "notes": ["The indices and the reflectance, at normal incidence, hold well below the gap and above the vibrations, and the polarisability is by Clausius and Mossotti's relation. A single permittivity is a mean over directions, and the single index and the reflectance follow from the mean electronic permittivity. The principal indices are listed lowest first, and the birefringence is their spread.", "Tensors have x along a and y in the plane of a and b, and a Born tensor is that of the atom at its site's listed position, with a row for each direction of the field. An element's sites are numbered in the structure's order.", "The listed frequencies are harmonic, at Γ and transverse, with each degenerate set given once. Stability away from Γ wasn't calculated.", "The static permittivity is for a cell that keeps its shape, so it leaves out any part from a piezoelectric strain.", "The values leave out spin–orbit coupling.", "The remaining notes are on the crystal's structure and ground state.", "Without a U, the gap in r²SCAN+rVV10 of a compound with moments on an open d shell can be several times too narrow.", "r²SCAN+rVV10 can choose the wrong magnetic order, or give one to a crystal that really has none."], "caution": "Some of these results are doubtful; see the notes after them.", "values": {"static_permittivity": 13.1, "electronic_permittivity": 10.9, "ionic_permittivity": 2.21, "refractive_index": 3.3, "principal_refractive_indices": [3.253, 3.306, 3.331], "birefringence": 0.078, "reflectance_below_the_gap": 0.286, "electronic_polarisability_Å3_per_formula_unit": 33.1, "static_permittivity_tensor": [[13.0, 0, -0.1], [0, 13.3, 0], [-0.1, 0, 13.0]], "electronic_permittivity_tensor": [[11.0, 0, -0.1], [0, 10.6, 0], [-0.1, 0, 11.1]], "born_charges_e": [{"site": "Cu", "mean": 0.81, "tensor": [[0.76, 0, -0.13], [0, 0.86, 0], [0.15, 0, 0.81]]}, {"site": "Mn", "mean": 1.78, "tensor": [[1.83, 0, -0.31], [0, 1.71, 0], [0.21, 0, 1.78]]}, {"site": "In", "mean": 2.71, "tensor": [[2.71, 0, -0.09], [0, 2.81, 0], [0.11, 0, 2.63]]}, {"site": "Te1", "mean": -1.82, "tensor": [[-1.14, 0, -0.14], [0, -2.18, 0], [-0.52, 0, -2.15]]}, {"site": "Te2", "mean": -1.62, "tensor": [[-2.33, 0, 0.14], [0, -1.16, 0], [-0.16, 0, -1.38]]}, {"site": "Te3", "mean": -1.85, "tensor": [[-1.83, 0, 0.53], [0, -2.03, 0], [0.21, 0, -1.7]]}], "infrared_active_frequencies_cm-1": [44, 46, 66, 70, 118, 126, 141, 147, 151, 171, 177, 179, 188, 192, 202], "permittivity_that_each_adds": [0.03, 0.19, 0.06, 0.07, 0.01, 0.02, 0.02, 0.07, 0.41, 0.32, 0.04, 0.32, 0.2, 0.22, 0.22], "other_optical_frequencies_cm-1": [], "highest_polar_longitudinal_frequency_cm-1": 209}, "structure": {"cell": {"a": 14.604, "b": 4.397, "c": 6.221, "beta": 115.18}, "sites": [["Cu", "2a", 0, 0, 0], ["Mn", "2a", 0.3388, 0, 0.3271], ["In", "2a", 0.6647, 0, 0.6404], ["Te", "2a", 0.161, 0, 0.924], ["Te", "2a", 0.4959, 0, 0.2074], ["Te", "2a", 0.8464, 0, 0.5891]], "relaxed_in": "r²SCAN+rVV10", "starting_structure": "a calculated one from the Materials Project"}, "ground_state": {"method": "r²SCAN+rVV10", "program": "dft", "energy_above_hull_meV_per_atom": 24, "magnetic_order": "antiferromagnetic"}, "notes_on_the_results": {"notes": ["Perturbation theory here doesn't take r²SCAN with spin, so the electronic permittivity is PBEsol+U's, on the same structure. HSE06 gave no electronic permittivity. The response to a field didn't converge with the k-points of our usual mesh, and no finer one was run. So PBEsol stood in for HSE06, with a U of 3.9 eV on Mn. In our tests PBEsol+U's value was 8 to 34% above HSE06's in seven magnets, and 81% in one with a narrow gap, so it doesn't compare well with another crystal's in HSE06.", "Of the 2.21 that the ions add to the mean permittivity, 0.41 comes from the vibration at 151 cm⁻¹ (kinetic energy 54% Te and 46% In), 0.32 from that at 171 cm⁻¹ (46% In and 46% Te) and 0.32 from that at 179 cm⁻¹ (50% In and 45% Te). The lowest vibration that adds 0.1 or more is at 46 cm⁻¹ (53% Te, 31% In and 14% Mn), and adds 0.19. The polar vibrations' mean frequency, weighted by what each adds and taken over inverse squares, is 109 cm⁻¹. That leaves out those under 46 cm⁻¹, which together add only 0.03.", "The lowest optical vibration's kinetic energy is 60% Te and 26% Cu, and the highest one's 70% Mn and 29% Te.", "With so narrow a gap the electronic permittivity can be far off.", "For comparison, the crystal was relaxed again and calculated wholly in PBEsol, with a U of 3.9 eV on Mn, without dispersion forces. Its volume there is 0.7% larger. Its gap on the k-mesh is then 0.55 eV. That gives a mean electronic permittivity of 10.96 and a static one of 13.2, with the lowest vibration at 42 cm⁻¹. That relaxation, and any run in PBEsol with phonons or Berry phases, count in this record's times, but not in its values.", "A separate calculation in HSE06, on the structure that is given, and free to go on to a finer k-mesh, gave a mean electronic permittivity of 8.12."]}, "run_times": {"this_property": ["r²SCAN+rVV10 finite-difference Γ-point phonons with their ground state (12 atoms, 64 k-points, spin-polarised): 5.9 min on 16 vCPUs (AMD EPYC).", "r²SCAN+rVV10 single point with Berry-phase polarisation, 37 runs (12 atoms, 150 k-points, spin-polarised): 25 s to 2.0 min each on 16 vCPUs, summing to 33 min.", "HSE06 single point (12 atoms, 24 k-points, spin-polarised): 39 s on 16 vCPUs (AMD EPYC).", "HSE06 DFPT permittivity and Born charges with their ground state (12 atoms, 24 k-points, spin-polarised): 33 min on 32 vCPUs (AMD EPYC).", "PBEsol+U single point (12 atoms, 36 k-points, spin-polarised): 22 s on 4 vCPUs (AMD EPYC).", "PBEsol+U single point, 3 runs (12 atoms, spin-polarised): from 11 s (120 k-points) to 23 s (128 k-points) on 16 vCPUs, summing to 56 s.", "PBEsol+U single point with band energies, 4 runs (12 atoms, 120 k-points, spin-polarised): from 19 s (bands at 7 k-points) to 60 s (bands at 217 k-points) on 16 vCPUs (AMD EPYC), summing to 2.9 min.", "PBEsol+U DFPT permittivity and Born charges with their ground state (12 atoms, 120 k-points, further k-points of its own for the field's response, spin-polarised): 7.5 min on 16 vCPUs (AMD EPYC).", "PBEsol+U relaxation (12 atoms, 60 k-points, spin-polarised, 5 steps): 66 s on 16 vCPUs (Intel Xeon).", "PBEsol+U DFPT Γ-point phonons, permittivity and Born charges with their ground state (12 atoms, 120 k-points, further k-points of its own for the field's response, spin-polarised): 16 min on 16 vCPUs (AMD EPYC).", "Together these used 36 vCPU-hours."]}}